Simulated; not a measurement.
{"formula": "RbZr2(PO4)3", "space_group": "R-3c", "property": "point defect", "of": {"defect": "Ni on Zr's site"}, "method": {"name": "r²SCAN supercell at one k-point, searched from several starting structures in PBEsol, corrected for its size, and set against HSE06's band edges", "program": "VASP 6.6.1, with our DFT code for the band edges and the permittivity, and pydefect 0.10.1 for the correction", "known_error": "Twenty-nine levels of Ti to Cu, nearly all in tetrahedral semiconductors, were 0.2 eV from measured ones on average, but both in gaps of over 3.5 eV were 0.8 too high; formation energies were 0.5 eV off for Schottky and Frenkel pairs, nearly all in halides, and a like calculation of neutral oxygen vacancies was 0.8 eV off."}, "notes": ["Charges from +4 to −4 were calculated, in a supercell of 108 atoms whose images lie 9.6 Å apart. There, at one mean-value k-point, away from Γ, VASP relaxed 44 defect structures with PBEsol, and then, with r²SCAN, the best at each charge that the defect held. A relaxation stops, often at its first step in the second functional, once it is predicted to gain under 4 meV more in the first or 8 meV in the second, and that gain is counted. One that runs out of steps may have up to 50 meV left. The size correction (after Kumagai and Oba) uses a static permittivity of 9.5 to 9.7 by axis.", "Only the nearest neighbours are listed, so longer bonds may be left out.", "The remaining notes are on the crystal's structure and ground state.", "The gap in r²SCAN is typically 20 to 30% too narrow, by our tests."], "caution": "Some of these results are doubtful; see the notes after them.", "structure": {"cell": {"a": 8.707, "c": 24.529}, "sites": [["Rb", "6b", 0, 0, 0], ["Zr", "12c", 0, 0, 0.1511], ["P", "18e", 0.2848, 0, 0.25], ["O", "36f", 0.0262, 0.2017, 0.9004], ["O", "36f", 0.0548, 0.2143, 0.2009]], "relaxed_in": "r²SCAN", "starting_structure": "a calculated one from the Materials Cloud three-dimensional crystals database, as copied in the data set Massive Atomic Diversity"}, "values": {"stable_charges": null, "transition_levels": null, "formation_energy_with_fermi_level_at_valence_band_top_eV": null, "formation_energy_with_fermi_level_in_mid_gap_eV": null}, "ground_state": {"method": "r²SCAN", "program": "our DFT code", "energy_above_hull_meV_per_atom": 0, "magnetic_order": "none"}, "notes_on_the_results": {"notes": ["The band edges are HSE06's, by our DFT code, 6.3 eV apart. Aligned by the mean electrostatic potential, HSE06's valence-band top lies 0.81 eV below r²SCAN's, and its conduction-band bottom 0.38 eV above r²SCAN's, whose gap is 5.13 eV with the supercell's settings. Unless it is said below, a deep level stays put while those edges move, so its depth changes by that edge's shift.", "The defect's levels aren't settled, since at a charge of −3 and −4 a run didn't finish or didn't settle.", "The study goes on without counting those runs of the defect, so none of the numbers below is settled. That leaves no calculated state at a charge of −3 and −4, though one there may be stable. It may lie far lower, so any formation energy below may be far too high, and any charge beyond those that were calculated is a guess. As the Fermi level rises through the gap, the defect's charge goes from +1 to 0, then −1, then −2. (+1/0) lies 0.77 eV above the valence-band top and 5.56 eV below the conduction-band bottom. (0/−1) lies 1.36 eV above the valence-band top and 4.97 eV below the conduction-band bottom. (−1/−2) lies 2.16 eV above the valence-band top and 4.17 eV below the conduction-band bottom.", "At a charge of −2, with two unpaired electrons and 89% of the atoms' spin on one Ni, it has 6 O at 2.07 to 2.11 Å, where Zr had 6 O at 2.08 Å. At a charge of −1, with three unpaired electrons and 71% of the atoms' spin on one Ni, it has 6 O at 1.98 to 2.08 Å, where Zr had 6 O at 2.08 Å. At a charge of 0, it has 6 O at 1.91 to 2.04 Å, where Zr had 6 O at 2.08 Å. At a charge of +1, with five unpaired electrons and 42% of the atoms' spin on one Ni, it has 6 O at 1.94 to 2.09 Å, where Zr had 6 O at 2.08 Å.", "Formation energy, not settled: 0.68 eV with the Fermi level in mid-gap (2.72 eV at the valence-band top and −5.64 eV at the conduction-band bottom), under the conditions of growth that favour the defect most, with chemical potentials, counted from the elements at 0 K, of −1.60 eV for Ni and −10.16 eV for Zr, in equilibrium with O₂ gas at 1000 K and 1 bar, solid RbPO₃ from the Materials Project, solid RbNiP₃O₉ from OQMD and solid Ni₃(PO₄)₂ from the Materials Project. Where the energy is below zero, the defect would form until it had moved the Fermi level.", "At a charge of −1 the defect can capture an electron from the conduction-band bottom, which frees 4.17 eV. Its luminescence isn't settled, since its levels aren't, so these numbers are only for information. The atoms then move, by 2.4 amu^½ Å in mass-weighted distance, and give 0.83 eV to phonons, so the emission peaks at 3.34 eV. Of that relaxation, 0.40 eV is the correction for the cell's size, mostly for the ions' polarisation beyond it. The motion and its forces are only those within the cell. By the forces that set off that motion, the phonons' mean energy is 108 meV, and so the Huang–Rhys factor is 7.7. That makes the band 0.71 eV wide at half its height in the cold, and 0.72 eV at 300 K. The two states' parabolas cross 3.3 eV up, which is the classical barrier to capture without light. Any error in HSE06's gap passes into these energies.", "At a charge of −3 and −4 at least one starting structure didn't settle, or rearranged the whole cell, and is left out. Where Ni has a partly filled d or f shell, its levels are less sure, since r²SCAN misplaces such a shell. The spin isn't settled, since with three unpaired electrons the charge of +1 lies only about 0.09 eV higher than with five; and with four unpaired electrons the charge of 0 lies only about 0.10 eV higher than with none; and with one unpaired electron the charge of −1 lies only about 0.08 eV higher than with three."]}, "run_times": {"this_property": ["Our DFT code, r²SCAN single point (36 atoms, 25 k-points): 17 s on 4 vCPUs (Intel Xeon).", "Our DFT code, HSE06 single point with band energies (36 atoms, 16 k-points, bands at 2 k-points): 89 s on 16 vCPUs (AMD EPYC).", "Our DFT code, r²SCAN single point with band energies (36 atoms, 50 k-points, bands at 4 k-points): 13 s on 16 vCPUs (Intel Xeon).", "Our DFT code, r²SCAN DFPT Γ-point phonons, permittivity and Born charges with their ground state (36 atoms, 25 k-points, further k-points of its own for the field's response): 81 s on 16 vCPUs (AMD EPYC).", "pydefect, finite-size charge corrections, 47 runs: 2 to 6 s each on 4 vCPUs, summing to 2.5 min.", "Its runs, timed or not, include those on the perfect crystal, and any on an element, but not those behind its hull of competing phases."]}}